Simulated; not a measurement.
{"formula": "LuY3O6", "space_group": "C2", "property": "second-order optical susceptibility", "method": {"name": "r²SCAN perturbation theory to third order, for the electrons at low frequency with the ions held", "program": "The DFT code, with our own scripts for the figures over directions", "known_error": "In our tests on 17 crystals with gaps over 1.5 eV in r²SCAN, a main entry was typically 15% from the one measured with infrared light and at worst 3 times it, in NaNO₂, and small entries were far rougher."}, "notes": ["The response has local fields but no excitons, and keeps r²SCAN's own gap, which is about 4.5 eV on its k-mesh, though a mesh can miss the band edges.", "d is half of χ⁽²⁾, in Voigt's notation with x along a, y along b and z normal to both. Symmetry, and Kleinman's at low frequency, gives the entries that aren't listed, and all change sign in the inverted crystal.", "A powder's d is Kurtz and Perry's root mean square over orientations, which ignores phase matching. The largest d is a size, without its sign.", "Miller's ratio is the powder's d over the cube of the mean linear susceptibility.", "The remaining notes are on the crystal's structure and ground state.", "The gap in r²SCAN is typically 20 to 30% too narrow, by our tests."], "structure": {"cell": {"a": 14.913, "b": 10.548, "c": 10.543, "beta": 134.99}, "sites": [["Lu", "2a", 0, 0, 0], ["Lu", "2a", 0, 0.498, 0], ["Lu", "4c", 0.249, 0.2819, 0.2166], ["Y", "2b", 0, 0.0636, 0.5], ["Y", "2b", 0, 0.5656, 0.5], ["Y", "4c", 0.0009, 0.2808, 0.2478], ["Y", "4c", 0.0005, 0.7827, 0.7504], ["Y", "4c", 0.2174, 0.5319, 0.4671], ["Y", "4c", 0.2187, 0.0319, 0.969], ["Y", "4c", 0.249, 0.7819, 0.2809], ["O", "4c", 0.0959, 0.6501, 0.2038], ["O", "4c", 0.0981, 0.4119, 0.4879], ["O", "4c", 0.0995, 0.1517, 0.995], ["O", "4c", 0.1017, 0.9104, 0.7087], ["O", "4c", 0.128, 0.9249, 0.2778], ["O", "4c", 0.1285, 0.423, 0.9793], ["O", "4c", 0.1301, 0.1409, 0.4787], ["O", "4c", 0.1305, 0.6427, 0.7814], ["O", "4c", 0.1395, 0.8818, 0.0202], ["O", "4c", 0.1409, 0.1842, 0.7626], ["O", "4c", 0.1417, 0.3798, 0.2587], ["O", "4c", 0.1432, 0.6863, 0.5239]], "relaxed_in": "r²SCAN", "starting_structure": "a guess, made by putting other elements into another crystal's structure, and relaxing or resizing it with learned potentials"}, "values": {"powder_d_pm_per_V": 0.14, "largest_d_with_pump_and_harmonic_polarised_alike_pm_per_V": 0.2, "light_polarised_for_that_d": "at θ = 32° from z and φ = 91° from x", "d_pm_per_V": {"d23": 0.19, "d22": -0.12, "d16": -0.1, "d14": 0.0}, "refractive_indices_for_light_polarised": {"along b": 1.943, "at θ = 57° from z and φ = 0° from x": 1.944, "at θ = 33° from z and φ = 180° from x": 1.945}, "miller_ratio_pm_per_V": 0.006}, "ground_state": {"method": "r²SCAN", "program": "dft", "energy_above_hull_meV_per_atom": 2, "magnetic_order": "none"}, "run_times": {"this_property": ["r²SCAN DFPT Raman tensors and χ⁽²⁾ with their ground state (40 atoms, 2×2×2 k-mesh, 18-point k-mesh for the density and further k-points of its own for the field's response): 8.3 min on 16 vCPUs (Intel Xeon)."]}}